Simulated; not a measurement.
{"material": "amorphous Mn₆₅Al₁₉B₁₆", "nominal_atomic_percent": {"Al": 19.0, "B": 16.0, "Mn": 65.0}, "how_its_cells_were_made": "The learned potential PET-OMat-S 1.0 cooled 4 melts of about 100 atoms (starting temperature 2200 to 2400 K) at 59 to 65 K/ps, with its pressure corrected to DFT's, to 45% of their starting temperature, and then to 300 K in a few ps. VASP, in r²SCAN at one k-point, with collinear spin from a ferromagnetic start, then relaxed each glass's atoms and volume at 0 K. So fast a quench leaves more disorder than a real glass has, and the composition may really crystallise or unmix.", "cell": "Number 2 of 2. One cell's values scatter about the glass's.", "atoms_in_the_cell": {"Al": 19, "B": 16, "Mn": 65}, "structure": {"method": "A learned potential's quench, relaxed in r²SCAN by VASP.", "cubic_cell_side_angstrom": 10.926, "positions_angstrom": {"Al": [[6.79, 10.89, 6.06], [10.57, 5.97, 0.48], [9.58, 9.06, 1.47], [8.44, 6.33, 2.08], [5.96, 6.11, 6.63], [10.49, 4.69, 2.89], [9.19, 6.05, 4.84], [10.36, 3.37, 5.15], [4.54, 10.47, 4.72], [10.83, 9.16, 4.12], [10.54, 0.81, 4.22], [7.71, 8.8, 10.04], [0.35, 5.69, 6.67], [3.69, 3.43, 4.59], [10.21, 6.9, 9.0], [2.43, 1.14, 5.43], [6.69, 2.4, 7.14], [1.16, 8.24, 7.88], [3.94, 5.97, 3.51]], "B": [[0.96, 9.27, 2.05], [7.1, 3.68, 10.68], [5.78, 2.99, 0.78], [4.25, 2.77, 0.02], [9.11, 0.51, 1.97], [1.67, 3.21, 8.56], [4.55, 5.45, 8.3], [5.78, 0.27, 2.93], [8.76, 10.18, 3.28], [9.63, 0.82, 8.54], [9.71, 1.8, 0.73], [3.77, 6.06, 9.74], [7.0, 0.35, 10.59], [1.61, 0.2, 10.6], [7.01, 8.2, 2.49], [8.07, 9.27, 7.19]], "Mn": [[8.68, 2.62, 9.37], [3.92, 3.68, 1.97], [2.59, 4.08, 10.42], [2.79, 9.8, 9.23], [5.35, 10.15, 9.88], [0.63, 9.1, 10.8], [1.84, 7.64, 5.24], [4.07, 6.03, 0.96], [6.47, 6.53, 3.81], [10.9, 4.43, 9.33], [7.97, 7.1, 7.91], [8.93, 4.0, 0.94], [1.78, 5.25, 1.76], [6.43, 4.85, 1.61], [5.87, 8.94, 7.55], [0.44, 3.26, 0.97], [8.04, 3.95, 3.7], [0.57, 10.72, 8.74], [3.66, 7.55, 7.96], [8.02, 5.83, 10.3], [2.48, 1.84, 0.92], [7.58, 1.87, 1.03], [8.86, 4.5, 7.12], [4.63, 7.93, 5.2], [2.88, 9.73, 6.58], [9.67, 2.41, 2.69], [0.38, 1.84, 10.03], [3.64, 1.22, 3.08], [1.85, 6.79, 10.36], [8.92, 10.08, 5.38], [5.11, 0.94, 1.02], [0.41, 0.39, 1.55], [6.28, 7.33, 0.81], [4.08, 3.29, 7.89], [7.86, 1.06, 3.81], [8.91, 1.39, 6.45], [5.87, 2.55, 3.08], [2.86, 10.17, 1.07], [7.39, 8.03, 5.65], [9.21, 0.02, 10.58], [3.55, 1.15, 9.77], [3.54, 5.56, 6.11], [9.69, 9.35, 8.44], [4.04, 8.15, 10.74], [1.38, 2.67, 3.33], [2.49, 7.78, 2.17], [8.69, 8.18, 3.63], [4.75, 0.54, 7.48], [0.31, 10.54, 6.34], [10.77, 2.44, 7.61], [6.74, 9.59, 3.97], [5.81, 6.92, 9.26], [5.95, 2.01, 9.64], [5.14, 4.56, 10.34], [7.52, 0.02, 8.47], [7.23, 10.22, 1.55], [6.63, 4.48, 8.52], [2.11, 10.14, 3.7], [2.32, 5.33, 8.27], [0.01, 7.18, 2.69], [2.2, 1.29, 7.89], [1.57, 5.2, 4.34], [4.86, 9.0, 2.39], [1.86, 3.52, 6.39], [9.98, 7.99, 6.28]]}}, "density": {"method": "The volume that VASP's r²SCAN gave after the learned potential's quench.", "known_error": "Against 31 measured amorphous metals it was 3% high on average, and its root-mean-square error in a change was 9%.", "g_per_cm3": 5.42}}